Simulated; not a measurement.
{"formula": "Ca4AlTi3Si4O19F", "space_group": "P-1", "property": "orbital make-up of the electronic states", "method": {"name": "r²SCAN, with Löwdin's projections of the states", "program": "our DFT code", "known_error": "In our tests on 61 crystals, our DFT code and VASP agreed within 0.05 eV on a centre and 1 point on a share nine times in ten, but another choice of orbitals often changes a share by 10 to 60% of itself, and typically moves a centre by 0.1 eV, or by 0.3 for an early metal's d and 0.7 for a metal's p."}, "notes": ["Our DFT code projects the states on free atoms' orbitals, made orthogonal by Löwdin's method, and our own script averages over energy, so counts and shares are approximate.", "A shell's centre is the mean energy of the middle 80% of its filled states, over all its element's atoms, and its marks are the means around their 10% and 90% points. Its count includes its share of the bonds, so a formally empty shell has one too.", "What a shell has below the lowest energy that is counted, as in the 2s bands of N, O and F, is left out, so its count can be short.", "Energies are from the valence-band top, and states are counted down to −12 eV. A shell may have gaps between its marks, so its centre is a mean and needn't be a level. Weight in a distant band can pull a mark far out, and the centre too.", "The shares of the highest filled and the lowest empty state are means over any states that are degenerate with them. Those within 0.3 eV can differ, since a flatter band nearby can outweigh that state.", "The rest of the states lies in shells that aren't named, such as most elements' outer s, or in no orbital, as between the atoms. Most metals' empty p shells aren't projected on, so their neighbours' counts and shares take in part of that weight.", "The empty d shell of Ca is projected on for the shares, and not for the counts.", "The d shell of Ca is wide enough to take in part of the neighbours' states, so its weight in the filled states can be too high.", "The remaining notes are on the crystal's structure and ground state.", "In a wide-gap oxide of Ti, V, Nb, Ta, Mo or W, the gap in r²SCAN is typically 0 to 15% below the measured edge of absorption, by our tests."], "values": {"filled_shells": {"Al 3p": {"electrons_per_atom": 0.6, "centre_eV": -4.8, "lower_mark_eV": -6.7, "upper_mark_eV": -2.1}, "Ti 3d": {"electrons_per_atom": 1.9, "centre_eV": -3.02, "lower_mark_eV": -4.9, "upper_mark_eV": -1.0}, "Si 3p": {"electrons_per_atom": 0.9, "centre_eV": -3.96, "lower_mark_eV": -4.8, "upper_mark_eV": -2.0}, "O 2p": {"electrons_per_atom": 5.1, "centre_eV": -2.24, "lower_mark_eV": -4.8, "upper_mark_eV": -0.4}, "F 2p": {"electrons_per_atom": 5.7, "centre_eV": -5.19, "lower_mark_eV": -7.2, "upper_mark_eV": -3.0}}, "shares_within_0.3_eV_of_the_valence_band_top_percent": {"O 2p": 95, "Ti 3d": 2, "Ca 3d": 1, "the rest": 2}, "shares_within_0.3_eV_of_the_conduction_band_bottom_percent": {"Ti 3d": 88, "O 2p": 8, "Si 3p": 1, "Ca 3d": 1, "the rest": 2}, "shares_of_the_highest_filled_state_percent": {"O 2p": 95, "Ti 3d": 3, "Ca 3d": 1, "the rest": 2}, "shares_of_the_lowest_empty_state_percent": {"Ti 3d": 89, "O 2p": 6, "Ca 3d": 1, "the rest": 3}}, "structure": {"cell": {"a": 5.418, "b": 7.016, "c": 19.793, "alpha": 89.07, "beta": 83.59, "gamma": 75.81}, "sites": [["Ca", "2i", 0.0874, 0.3293, 0.417], ["Ca", "2i", 0.1623, 0.4204, 0.8355], ["Ca", "2i", 0.3364, 0.0828, 0.6692], ["Ca", "2i", 0.4194, 0.1641, 0.0815], ["Al", "1a", 0, 0, 0], ["Al", "1c", 0, 0.5, 0], ["Ti", "1f", 0.5, 0, 0.5], ["Ti", "1h", 0.5, 0.5, 0.5], ["Ti", "2i", 0.2509, 0.2472, 0.2483], ["Ti", "2i", 0.2512, 0.7468, 0.2473], ["Si", "2i", 0.1019, 0.8289, 0.4193], ["Si", "2i", 0.1439, 0.9249, 0.8338], ["Si", "2i", 0.3508, 0.5818, 0.6717], ["Si", "2i", 0.3965, 0.6689, 0.0754], ["O", "2i", 0.0652, 0.2077, 0.1681], ["O", "2i", 0.0662, 0.7278, 0.6892], ["O", "2i", 0.0913, 0.1088, 0.7811], ["O", "2i", 0.0951, 0.7438, 0.3434], ["O", "2i", 0.1494, 0.0043, 0.9104], ["O", "2i", 0.158, 0.6448, 0.4718], ["O", "2i", 0.1611, 0.514, 0.2306], ["O", "2i", 0.1827, 0.0254, 0.563], ["O", "2i", 0.1861, 0.5358, 0.0736], ["O", "2i", 0.3097, 0.4631, 0.9423], ["O", "2i", 0.3122, 0.9608, 0.4206], ["O", "2i", 0.3278, 0.8617, 0.026], ["O", "2i", 0.3407, 0.9791, 0.265], ["O", "2i", 0.3445, 0.4968, 0.5958], ["O", "2i", 0.4025, 0.7497, 0.1523], ["O", "2i", 0.4068, 0.3978, 0.7241], ["O", "2i", 0.41, 0.2678, 0.4827], ["O", "2i", 0.4295, 0.7799, 0.8154], ["O", "2i", 0.4392, 0.2861, 0.3271], ["F", "2i", 0.0797, 0.2337, 0.018]], "relaxed_in": "r²SCAN", "starting_structure": "a calculated one from the Materials Project"}, "ground_state": {"method": "r²SCAN", "program": "our DFT code", "energy_above_hull_meV_per_atom": 3, "magnetic_order": "none"}, "run_times": {"this_property": ["Our DFT code, r²SCAN single point with density of states, 2 runs (64 atoms, 60 k-points, 264-point k-mesh for the density of states): 6.4 min each on 16 vCPUs (AMD EPYC).", "Of these, the runs added for the analysis of the shells (methods run: r²SCAN) used 1.7 vCPU-hours.", "Of these, the runs added for the analysis of the band edges (methods run: r²SCAN) used 1.7 vCPU-hours.", "A calculation may also rest on runs that weren't added for it."]}}